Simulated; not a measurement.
{"formula": "Ti2Ga3Al4", "space_group": "C2/m", "property": "Bader charges", "method": {"name": "r²SCAN, with Bader's analysis of the density", "program": "our DFT code", "known_error": "In our tests on over 100 crystals, our DFT code's and VASP's mean charges of an element differed by 0.01 e in the median, and by about 0.3 e at most, in perchlorates, where our DFT code's match a calculation with all the electrons."}, "notes": ["Sites are numbered by element in the order of the structure's list, and are given only where an element's atoms differ by 0.05 e or more.", "A Bader charge is not an oxidation state: in a salt it's usually smaller, and in an alloy it also counts how the atoms share the space.", "Our own script averages the atoms' charges, and gives any maximum of the density on a bond between two like atoms of a non-metal or metalloid to those atoms.", "Electrons between the atoms, as in an electride, count as an atom's unless the density has a maximum there."], "values": {"mean_charges_e": {"Ti": 1.04, "Ga": -0.81, "Al": 0.09}, "charges_of_unlike_sites_e": {"Ga1": -0.91, "Ga2": -0.76, "Al1": 0.22, "Al2": -0.05}, "mean_basin_volumes_Å3": {"Ti": 11.7, "Ga": 19.1, "Al": 15.3}}, "structure": {"cell": {"a": 9.402, "b": 3.753, "c": 8.656, "beta": 111.81}, "sites": [["Ti", "4i", 0.347, 0, 0.7825], ["Ga", "2a", 0, 0, 0], ["Ga", "4i", 0.3224, 0, 0.4449], ["Al", "4i", 0.0131, 0, 0.672], ["Al", "4i", 0.3262, 0, 0.1092]], "relaxed_in": "r²SCAN", "starting_structure": "a calculated one from the Alexandria database"}, "ground_state": {"method": "r²SCAN", "program": "our DFT code", "energy_above_hull_meV_per_atom": 84, "magnetic_order": "none"}, "run_times": {"this_property": ["Our DFT code, r²SCAN single point with Bader charges (9 atoms, 675 k-points): 10 s on 16 vCPUs (AMD EPYC)."]}}